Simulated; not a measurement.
{"formula": "Li7NpO6", "space_group": "R3", "property": "electric field gradients and quadrupole couplings", "method": {"name": "r²SCAN+U (U = 1 eV on Np)", "program": "dft", "known_error": "In our tests on 74 crystals, none a known magnet or with a U, 83 quadrupole couplings lay typically 10% from the measured ones, but small ones can be far off, and in four salts with nearly degenerate d orbitals Fe's Mössbauer splittings were mostly 1.6 to 3 times too large."}, "notes": ["The gradients are for atoms at rest. Vzz is the tensor's principal value of largest size. A coupling is the size of eQVzz/h, for the isotope's tabulated quadrupole moment Q (Stone, IAEA, INDC(NDS)-0833, 2021). A site's number counts its element's sites in the structure's order.", "Spin–orbit coupling is left out, which can move the gradients at and beside Np. In our tests it moved some heavy elements' by next to nothing, and Bi's in Bi₂Se₃ by over half.", "The gradients are those of the magnetic state, whose order, uneven filling of the orbitals or slight distortion can give a site a gradient or an asymmetry that the structure's symmetry forbids. Where it makes a site's atoms differ, the largest is given. An NQR line leaves out the hyperfine field of that order, which would split it.", "The remaining notes are on the crystal's structure and ground state.", "The ground state's moments on neptunium are the spins alone, without the orbital moments that spin–orbit coupling brings. The real moments on neptunium, and their order, may be quite different, or they may vanish.", "With spin–orbit coupling a gap in r²SCAN+U is usually too narrow, so it needn't be nearer the real one than the gap without.", "r²SCAN+U can choose the wrong magnetic order, or give one to a crystal that really has none."], "caution": "The crystal's structure or ground state is in some doubt; see the notes after the results.", "values": {"sites": {"Li1": {"Vzz_1e21_V_per_m2": 0.082, "asymmetry": 0.0, "Vzz_axis": "along c", "isotope": "7Li", "quadrupole_coupling_size_MHz": 0.08, "highest_NQR_line_MHz": 0.04}, "Li2": {"Vzz_1e21_V_per_m2": -0.163, "asymmetry": 0.32, "Vzz_axis": "towards a neighbouring O", "isotope": "7Li", "quadrupole_coupling_size_MHz": 0.157, "highest_NQR_line_MHz": 0.08}, "Li3": {"Vzz_1e21_V_per_m2": -0.162, "asymmetry": 0.33, "Vzz_axis": "at 13° to its shortest bond (to O)", "isotope": "7Li", "quadrupole_coupling_size_MHz": 0.157, "highest_NQR_line_MHz": 0.08}, "Np": {"Vzz_1e21_V_per_m2": null}, "O1": {"Vzz_1e21_V_per_m2": -0.89, "asymmetry": 0.64, "isotope": "17O", "quadrupole_coupling_size_MHz": 0.552, "highest_NQR_line_MHz": 0.155}, "O2": {"Vzz_1e21_V_per_m2": -0.86, "asymmetry": 0.68, "isotope": "17O", "quadrupole_coupling_size_MHz": 0.533, "highest_NQR_line_MHz": 0.149}}}, "structure": {"cell": {"a": 5.612, "c": 15.523}, "sites": [["Li", "3a", 0, 0, 0], ["Li", "9b", 0.003, 0.3867, 0.4732], ["Li", "9b", 0.0134, 0.7259, 0.567], ["Np", "3a", 0, 0, 0.3551], ["O", "9b", 0.0432, 0.6773, 0.1081], ["O", "9b", 0.046, 0.3429, 0.9355]], "relaxed_in": "r²SCAN+U (U = 1 eV on Np)", "starting_structure": "a calculated one from the Alexandria database"}, "ground_state": {"method": "r²SCAN+U", "program": "dft", "energy_above_hull_meV_per_atom": 37, "magnetic_order": "ferromagnetic", "kind_of_order_is_decided_in_this_method": false}, "notes_on_the_results": {"notes": ["In 10²¹ V/m², Vzz comes out as −29.7 (asymmetry 0.00) at Np. That isn't given as a value, since the f shell may be partly filled, and this calculation can't be relied on for which of its orbitals are filled.", "The remaining notes are on the crystal's structure and ground state.", "The magnetic order is undecided, since the lowest states are too close to rank with confidence.", "The gap depends on the order: in r²SCAN+U and on the same k-points, another state, with opposed spins and no net moment, has a gap that is 0.06 eV wider.", "The electrons with a U may settle in several states, and this is the lowest that a search found in this cell."]}, "run_times": {"this_property": ["r²SCAN+U single point with electric field gradients (14 atoms, 400 k-points, spin-polarised): 25 s on 16 vCPUs (Intel Xeon)."]}}